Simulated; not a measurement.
{"conductor": "NiAl (CsCl type)", "grain_boundary": "asymmetric 52.2° boundary (3 -4 0)/(2 -11 10) (Σ75)", "guest": "C", "series": ["One C atom in each repeat of the asymmetric 52.2° boundary (3 -4 0)/(2 -11 10) (Σ75) of NiAl (CsCl type)"], "method_of_the_energies": "Plane-wave PAW DFT in our DFT code, at 0 K, without vibrations or spin–orbit coupling. The periodic cell has 312 atoms, and two boundaries about 15 Å apart, which an inversion makes alike. r²SCAN relaxed its atoms (to 0.015 eV/Å, on a coarser mesh, and without the program's test for saddles) and its third vector. The energies are single points on a mesh of 18 k-points in the whole zone, in a single layer along the normal, with a Gaussian smearing of 0.15 eV extrapolated to none, and with the search for lower electronic states on. Those in PBEsol and RPBE are on r²SCAN's structures, scaled evenly to each method's own bulk volume. The plane waves fade out smoothly around 540 eV in r²SCAN, 510 eV in PBEsol and 510 eV in RPBE. The segregation energy is the cost of moving the guest to the boundary from the perfect crystal, so a negative one favours the boundary. In the perfect crystal the guest is taken as an added atom, and has the lowest of 3 forms that r²SCAN relaxed, in holes that a learned potential proposed. That cell is fixed, and has 144 sites and 84 k-points. Any of the host's formula units that are gained or lost count at the bulk's energy. The clean boundary has the same cutoffs and k-points.", "method_of_the_resistance": "Landauer transmission at zero bias between two semi-infinite perfect crystals, from plane-wave PAW DFT in our DFT code, in r²SCAN, PBEsol and LAK (the meta-GGA of Lebeda, Aschebrock and Kümmel), all on one structure. The junction's potential comes from a slab of 471 atoms, with about 15 Å or more of each crystal, k-points that span 38 Å or more, a Gaussian smearing of 0.1 eV and no search for lower electronic states. Each crystal's potential comes from a bulk run of its own. The plane waves fade out smoothly around 540 eV in r²SCAN, 510 eV in PBEsol and 570 eV in LAK. The conductance per area, G, is averaged over the electrons' energies at 300 K, with the atoms at rest, and is summed over 50 inequivalent k-points in r²SCAN, on a fixed mesh of 12×8. With G₁ and G₂ the perfect crystals' ballistic conductances, the specific resistance is 1/G − (1/G₁ + 1/G₂)/2, a formula that takes the arriving electrons' directions to be randomised. 1 fΩ m² is 10⁻¹⁵ Ω m². The junction is one boundary of the periodic cell, cut midway to the next on each side, and not relaxed again. The program's second, refined self-consistent run was left out.", "structure_found_by": "The clean boundary is the lowest that r²SCAN relaxed after a search on learned potentials. The learned potential PET-MAD relaxed one C atom in each of 209 of the boundary's holes, which gave 108 unlike sites that lie within 4 Å of its plane and beside a disturbed atom. This series takes that potential's three lowest, and others spread evenly over its ranks. This one was number 98 from the lowest, and r²SCAN relaxed it, with no annealing. The guests repeat with the cell.", "tests": "For three lone O and C atoms at such boundaries in Ru and Cu, finer meshes at the boundary changed the segregation energy by at most 0.025 eV (2.5%). A finer sum over k-points, with 15 Å of each crystal in place of 11, changed the added resistance by at most 3% of itself. Thicker grains weren't tested with a guest. Without one, grains about 1.7 times as thick changed the resistance by 7% in MoSi2, by 4% in Cu and by under 2% in seven other conductors. On 15 ordered grain boundaries in 11 conductors, 25 Å of each crystal in the slab changed the resistance by at most 0.5%. As a second code, SIESTA with TBtrans repeated 21 of our smaller general boundaries and faults in PBEsol, on the same structures and by the same formula. Of those, 9 had guests, and all were drawn at random. Our DFT code's whole resistance differed from SIESTA's by a median 0.9%, and by at most 19%.", "lab_check": "We found no usable measurement of what a known amount of an impurity adds to a boundary's resistance. On elemental metals' clean boundaries this method missed its lab check, as in earlier studies, since real polycrystals resisted up to several times as much. These energies haven't been compared with measurements.", "geometry": {"chosen": "At random, from the boundaries with unlike planes on the two sides that fit a small periodic cell, are turned by over 15° and lie over 10° from a symmetric one, leaving out those near Σ3 to Σ11. It stands for a general boundary, but isn't a draw from a real film's.", "lower grain": {"plane": "(3 -4 0)", "along_x": "[0 0 -1]"}, "upper grain": {"plane": "(2 -11 10)", "along_x": "[-1 -2 -2]"}, "disorientation_deg": 52.2, "that_smallest_equivalent_rotation's_axis_from_the_boundary's_normal_deg": 90, "sigma": 75, "largest_strain_of_either_grain_in_the_plane_percent": 0.0, "r²SCAN_lattice_constants_A": [2.864, 2.864, 2.864]}, "doubts": ["Some of these results are doubtful; see the notes after them."], "guests_per_nm2": 0.81, "segregation_energy_eV": {"r²SCAN": -0.01, "PBEsol": -0.02, "RPBE": 0.0}, "resistance": {"r²SCAN": {"specific_resistance_fOhm_m2": 0.849, "conductance_per_fOhm_m2": 0.5496, "perfect_crystal's_ballistic_conductance_per_fOhm_m2": {"lower grain": 1.03, "upper grain": 1.04}, "percent_of_channels_reflected": {"lower grain": 46.4, "upper grain": 46.9}, "percent_that_must_reflect_for_want_of_a_channel_at_the_same_wavevector_of_this_cell": {"lower grain": 4.0, "upper grain": 4.0}, "change_in_the_resistance_on_every_other_k_point_percent": 0.3}, "PBEsol": {"specific_resistance_fOhm_m2": 0.81, "conductance_per_fOhm_m2": 0.5627, "perfect_crystal's_ballistic_conductance_per_fOhm_m2": {"lower grain": 1.03, "upper grain": 1.04}, "percent_of_channels_reflected": {"lower grain": 45.4, "upper grain": 45.8}, "percent_that_must_reflect_for_want_of_a_channel_at_the_same_wavevector_of_this_cell": {"lower grain": 3.0, "upper grain": 4.0}, "change_in_the_resistance_on_every_other_k_point_percent": 0.3}, "LAK": {"specific_resistance_fOhm_m2": 0.909, "conductance_per_fOhm_m2": 0.5319, "perfect_crystal's_ballistic_conductance_per_fOhm_m2": {"lower grain": 1.02, "upper grain": 1.04}, "percent_of_channels_reflected": {"lower grain": 48.1, "upper grain": 48.6}, "percent_that_must_reflect_for_want_of_a_channel_at_the_same_wavevector_of_this_cell": {"lower grain": 4.0, "upper grain": 5.0}, "change_in_the_resistance_on_every_other_k_point_percent": 0.5}}, "its_range_across_methods_as_percent_of_their_mean": 11.6, "resistivity_that_one_such_boundary_across_a_line_every_10_nm_would_add_uOhm_cm": {"r²SCAN": 8.49, "PBEsol": 8.1, "LAK": 9.09}, "the_clean_boundary": {"r²SCAN_energy_J_m2": 1.31, "specific_resistance_fOhm_m2": {"r²SCAN": 0.723, "PBEsol": 0.689, "LAK": 0.778}}, "added_resistance": {"fOhm_m2": {"r²SCAN": 0.127, "PBEsol": 0.121, "LAK": 0.131}, "as_percent_of_the_clean": {"r²SCAN": 17.5, "PBEsol": 17.6, "LAK": 16.9}, "agreement": "Every method has the resistance rise.", "fOhm_m2_on_every_other_k_point": {"r²SCAN": 0.125, "PBEsol": 0.121, "LAK": 0.13}}, "the_boundary": {"about": "In r²SCAN, against the perfect crystal with as many atoms. An atom is disturbed if its dozen or so nearest neighbours lie, as a root mean square, over 0.25 Å from their places on either side, where one of the wrong element counts as missing. Those counts, the distances and the holes are of the host's atoms alone. A guest's neighbours reach to 1.25 times its shortest bond to another element, allowing for the atoms' sizes.", "guests": [{"height_over_the_boundary's_plane_A": 2.9, "neighbours_A": [["Ni", 1.77], ["Ni", 1.77], ["Al", 2.05], ["Al", 2.06], ["Al", 2.08], ["Al", 2.14]], "Voronoi_volume_A3": 7.7}], "the_guest_in_the_bulk": {"sort": "an added atom", "neighbours_A": [["Ni", 1.79], ["Ni", 1.79], ["Al", 2.04], ["Al", 2.04], ["Al", 2.04], ["Al", 2.04]], "Voronoi_volume_A3": 7.5}, "farthest_that_a_host_atom_moved_A": 0.45, "with_the_guests": {"repeat's_area_A2": 123.0, "excess_volume_A3_per_A2": 0.36, "disturbed_atoms_per_nm2": 46.3, "thickness_of_their_layer_A": 8.5, "change_in_pairs_within_2.67_A_per_nm2": {"Al–Al": 5.7, "Al–Ni": -36.6, "Ni–Ni": 17.1}, "shortest_distances_A": {"Al–Al": {"here": 2.6, "in_the_bulk": 2.86}, "Al–Ni": {"here": 2.28, "in_the_bulk": 2.48}, "Ni–Ni": {"here": 2.29, "in_the_bulk": 2.86}}, "roomiest_hole's_distance_to_its_atoms_A": {"here": 2.07, "in_the_bulk": 1.6}}, "clean": {"repeat's_area_A2": 123.0, "excess_volume_A3_per_A2": 0.29, "disturbed_atoms_per_nm2": 44.7, "thickness_of_their_layer_A": 6.8, "change_in_pairs_within_2.67_A_per_nm2": {"Al–Al": 7.3, "Al–Ni": -33.3, "Ni–Ni": 17.1}, "shortest_distances_A": {"Al–Al": {"here": 2.61, "in_the_bulk": 2.86}, "Al–Ni": {"here": 2.27, "in_the_bulk": 2.48}, "Ni–Ni": {"here": 2.38, "in_the_bulk": 2.86}}, "roomiest_hole's_distance_to_its_atoms_A": {"here": 2.08, "in_the_bulk": 1.6}}}, "structure": {"repeat_in_the_plane_A": [[8.5913, 0.0, 0.0], [-2.8638, 14.3188, 0.0]], "lower_crystal": {"fills_the_heights_below_A": -0.143, "vectors_A": [[-2.8638, 0.0, 0.0], [0.0, -14.3188, 0.0], [0.0, -4.0093, 0.5728]], "atoms_A": [["Ni", 4.296, 12.314, 0.286], ["Al", 2.864, 14.319, 0.0]]}, "atoms_between_A": [["Al", 5.726, -0.004, -0.004], ["Al", 0.0, 0.0, 0.0], ["Al", 2.866, 0.004, 0.004], ["Ni", 1.44, 12.3, 0.134], ["Ni", 4.303, 12.298, 0.14], ["Ni", -1.428, 12.324, 0.141], ["Al", -0.01, 10.303, 0.437], ["Al", 5.735, 10.301, 0.445], ["Al", 2.89, 10.295, 0.463], ["Ni", 1.415, 8.287, 0.836], ["Ni", 4.314, 8.283, 0.846], ["Ni", -1.433, 8.274, 0.847], ["Al", 2.845, 6.304, 1.158], ["Al", -0.013, 6.286, 1.159], ["Al", 5.732, 6.292, 1.168], ["Ni", 4.245, 4.322, 1.503], ["Ni", 7.18, 4.288, 1.551], ["Ni", 1.429, 4.291, 1.589], ["Al", -0.008, 2.291, 1.858], ["Al", 5.72, 2.302, 1.863], ["Al", 2.882, 2.304, 1.874], ["Ni", 4.315, 0.288, 2.061], ["Ni", 7.158, 0.294, 2.069], ["Ni", 1.448, 0.312, 2.077], ["Al", 2.878, 12.582, 2.153], ["Al", 0.004, 12.604, 2.172], ["Al", 5.761, 12.6, 2.177], ["Ni", 1.4, 10.581, 2.402], ["Ni", -1.417, 10.583, 2.421], ["Ni", 4.35, 10.562, 2.431], ["Al", 2.838, 8.599, 2.797], ["Al", -0.029, 8.589, 2.83], ["Al", 5.767, 8.579, 2.84], ["Ni", 1.382, 6.622, 3.134], ["Ni", 4.271, 6.613, 3.147], ["Ni", 7.166, 6.56, 3.187], ["Al", 5.642, 4.594, 3.418], ["Al", 0.035, 4.571, 3.575], ["Al", 2.804, 4.584, 3.594], ["Ni", 1.428, 2.535, 3.882], ["Ni", 7.155, 2.605, 3.929], ["Ni", 4.339, 2.628, 3.997], ["Al", -0.018, 0.592, 4.107], ["Al", 2.93, 0.612, 4.117], ["Ni", 4.323, 12.858, 4.122], ["Al", 5.755, 0.612, 4.123], ["Ni", 1.46, 12.89, 4.146], ["Ni", -1.37, 12.94, 4.221], ["Al", 2.859, 10.843, 4.32], ["Al", 0.013, 10.899, 4.408], ["Al", 5.824, 10.868, 4.424], ["Ni", 4.306, 8.877, 4.762], ["Ni", 1.331, 8.86, 4.836], ["Ni", -1.348, 8.889, 4.942], ["Al", 2.807, 6.952, 5.061], ["Al", 5.705, 6.944, 5.174], ["Al", -0.041, 6.794, 5.229], ["Ni", 6.953, 4.846, 5.27], ["Ni", 4.273, 4.895, 5.464], ["Al", 2.929, 2.756, 5.979], ["Al", 0.061, 2.993, 6.006], ["Ni", 1.393, 0.863, 6.08], ["Al", 2.952, 13.101, 6.102], ["Al", 5.824, 2.902, 6.128], ["Al", 5.709, 13.088, 6.156], ["Ni", 4.276, 11.079, 6.179], ["Ni", 1.531, 11.101, 6.23], ["Ni", 7.226, 0.857, 6.247], ["Al", 0.144, 13.226, 6.25], ["Ni", 4.487, 0.9, 6.29], ["Ni", -1.289, 11.248, 6.383], ["Al", 2.852, 9.138, 6.754], ["Al", 2.131, 5.137, 6.8], ["Al", 5.629, 9.096, 6.828], ["Ni", -0.254, 5.207, 7.099], ["Ni", 3.894, 6.935, 7.159], ["Ni", 1.246, 7.407, 7.186], ["Ni", -1.3, 7.51, 7.294], ["Al", 5.798, 5.458, 7.316], ["Al", 0.044, 9.571, 7.411], ["Ni", 5.619, 10.977, 8.195], ["Al", 3.171, 11.39, 8.197], ["Ni", 1.859, 3.131, 8.227], ["Ni", 0.768, 12.02, 8.302], ["Ni", 4.57, 13.398, 8.305], ["Al", 0.331, 1.061, 8.307], ["Ni", 2.778, 0.48, 8.313], ["Al", -1.486, 12.787, 8.354], ["Al", 2.234, 14.089, 8.414], ["Al", 4.246, 2.46, 8.583], ["Ni", 6.558, 1.733, 8.623], ["Al", -0.508, 3.624, 8.866], ["Ni", 1.032, 5.571, 8.958], ["Al", 3.585, 5.11, 9.059], ["Al", 2.68, 7.788, 9.21], ["Ni", 5.793, 4.251, 9.292], ["Ni", 5.166, 7.054, 9.298], ["Al", -1.21, 6.24, 9.311], ["Ni", 0.174, 8.27, 9.5], ["Al", 6.424, 9.084, 9.512], ["Ni", 3.971, 9.763, 9.843], ["Al", 1.464, 10.331, 9.904], ["Ni", -0.943, 11.119, 10.047], ["C", 2.177, 6.046, 10.223], ["Al", 5.23, 11.89, 10.246], ["Ni", 2.783, 12.475, 10.262], ["Al", 0.425, 13.194, 10.311], ["Ni", -1.933, 13.936, 10.384], ["Al", 7.136, 0.161, 10.481], ["Al", 2.417, 1.562, 10.498], ["Ni", 4.734, 0.835, 10.54], ["Ni", 0.08, 2.123, 10.701], ["Al", 6.302, 2.685, 10.936], ["Al", 1.56, 4.126, 10.942], ["Ni", 3.965, 3.462, 10.997], ["Ni", -0.832, 4.674, 11.173], ["Al", 5.46, 5.47, 11.288], ["Ni", 6.899, 7.449, 11.388], ["Al", 0.64, 6.733, 11.402], ["Al", 4.542, 8.15, 11.552], ["Ni", 2.119, 8.749, 11.628], ["Ni", 3.229, 6.152, 11.639], ["Al", -0.323, 9.439, 11.723], ["Ni", 5.883, 10.163, 11.86], ["Al", 3.422, 10.819, 12.017], ["Ni", 0.992, 11.522, 12.067], ["Al", -1.387, 12.219, 12.2], ["Ni", 4.802, 12.889, 12.378], ["Al", 2.427, 13.512, 12.413], ["Ni", 0.055, 14.226, 12.455], ["Al", 0.549, 0.544, 12.607], ["Ni", 2.041, 2.536, 12.758], ["Ni", 6.772, 1.146, 12.765], ["Al", 4.395, 1.833, 12.784], ["Al", -0.35, 3.134, 12.981], ["Ni", 5.864, 3.801, 13.105], ["Al", 3.485, 4.464, 13.225], ["Ni", 1.056, 5.137, 13.242], ["Al", 7.301, 5.832, 13.317], ["Ni", 4.926, 6.52, 13.466], ["Ni", 0.147, 7.843, 13.525], ["Al", 2.517, 7.22, 13.592], ["Al", 6.353, 8.522, 13.658], ["Ni", 3.971, 9.204, 13.796], ["Al", 1.561, 9.855, 13.855], ["Ni", -0.831, 10.541, 13.924], ["Al", 5.359, 11.208, 14.112], ["Ni", 2.953, 11.868, 14.24], ["Al", 0.561, 12.547, 14.296], ["Ni", -1.822, 13.218, 14.43], ["Al", 4.386, 13.866, 14.582], ["Ni", 4.866, 0.204, 14.587], ["Al", 2.483, 0.896, 14.669], ["Ni", 0.124, 1.549, 14.848], ["Al", 6.323, 2.207, 14.925], ["Ni", 3.963, 2.881, 14.963], ["Al", 1.543, 3.544, 15.035], ["Ni", -0.844, 4.224, 15.158]], "upper_crystal": {"fills_the_heights_above_A": 15.206, "vectors_A": [[-8.5913, 0.0, 0.0], [2.8638, -14.3188, 0.0], [3.8184, 1.3364, 0.1909]], "atoms_A": [["Ni", -0.844, 4.224, 15.158], ["Al", -3.23, 4.893, 15.253]]}}, "notes_on_the_results": {"doubts": ["Atoms in the middle between the two boundaries lie up to 0.2 Å from the crystal's sites, so the junction is strained where it meets the perfect crystals, and a longer cell may give other values.", "In r²SCAN, PBEsol and LAK: a crystal's potential in the slab strays from its bulk's by over 0.15 eV somewhere, so the slab may be too short."]}, "run_times": ["relaxations of the guest in the boundary's holes, on the learned potential PET-MAD (312 atoms): 1,334 s on 32 vCPUs (AMD EPYC).", "r²SCAN relaxation of the boundary with its guest, in our DFT code (312 atoms): 648 s on 16 vCPUs (Intel Xeon).", "r²SCAN single points of the grains' perfect crystals, in our DFT code, 2 runs (2 atoms): 10 to 21 s each on one H200.", "r²SCAN relaxation of the clean boundary, in our DFT code (310 atoms): 15 s on one H200.", "relaxations of the guest in the perfect crystal's holes, on the learned potential PET-MAD (145 atoms): 88 s on 32 vCPUs (Intel Xeon).", "r²SCAN relaxation of the guest in the perfect crystal, in our DFT code, 3 runs (145 atoms): 11 to 16 s each on one H200.", "r²SCAN single point of the perfect supercell, in our DFT code, 2 runs (144 atoms): 7 to 56 s each on one H200.", "r²SCAN single point of the guest in the perfect crystal, in our DFT code (145 atoms): 69 s on one H200.", "PBEsol relaxation of the bulk, in our DFT code (2 atoms): 6 s on 16 vCPUs (AMD EPYC).", "PBEsol single point of the guest in the perfect crystal, in our DFT code (145 atoms): 37 s on one H200.", "PBEsol single point of the perfect supercell, in our DFT code (144 atoms): 54 s on one H200.", "RPBE relaxation of the bulk, in our DFT code (2 atoms): 6 s on 16 vCPUs (AMD EPYC).", "RPBE single point of the guest in the perfect crystal, in our DFT code (145 atoms): 38 s on one H200.", "RPBE single point of the perfect supercell, in our DFT code (144 atoms): 29 s on one H200.", "r²SCAN single point of the bicrystal with its guests, in our DFT code (312 atoms): 2,170 s on 32 vCPUs (Intel Xeon).", "PBEsol single point of the bicrystal with its guests, in our DFT code (312 atoms): 1,050 s on 32 vCPUs (AMD EPYC 9755).", "PBEsol single points of the grains' perfect crystals, in our DFT code (2 atoms): 18 s on one H200.", "RPBE single point of the bicrystal with its guests, in our DFT code (312 atoms): 1,035 s on 32 vCPUs (Intel Xeon).", "RPBE single points of the grains' perfect crystals, in our DFT code (2 atoms): 11 s on one H200.", "r²SCAN single point of the bicrystal, in our DFT code (310 atoms): 71 s on one H200.", "PBEsol single point of the bicrystal, in our DFT code (310 atoms): 29 s on one H200.", "RPBE single point of the bicrystal, in our DFT code (310 atoms): 30 s on one H200.", "r²SCAN transmission in our DFT code (471 atoms): 381 s on one H100.", "PBEsol transmission in our DFT code (471 atoms): 334 s on one H100.", "LAK transmission in our DFT code (471 atoms): 769 s on one H100.", "r²SCAN transmission in our DFT code (470 atoms): 350 s on one H200.", "PBEsol transmission in our DFT code (470 atoms): 267 s on one H200.", "LAK transmission in our DFT code (470 atoms): 378 s on one H200.", "r²SCAN relaxation of the boundary with its guests taken out again, in our DFT code (310 atoms): 521 s on 16 vCPUs (Intel Xeon Platinum 8488C)."]}